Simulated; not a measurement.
{"formula": "Ba2Ag4GeBi3", "space_group": "P-4m2", "property": "optical response and colour of a metal", "method": {"name": "r²SCAN+rVV10", "program": "dft", "known_error": "In our tests on 21 metals, its reflectance near 633 nm missed the measured one by 4 percentage points in the median, but by 19 to 28 in copper, TiN and AuAl₂, and in an earlier test by 38 in VN."}, "notes": ["The spectrum is that of independent particles, without local fields or spin–orbit coupling. The free electrons' damping isn't calculated, but taken as 0.1 eV. The transitions between bands are smeared by 0.1 eV, and their lifetimes, which would smooth peaks and dips, are left out.", "A reflectance is a flat surface's at normal incidence, and the colour is that of its mirror reflection in daylight. They and ε are means over polarisations. The film is free-standing and has that mean ε, and the sunlight is AM1.5G. The sphere is far smaller than the wavelength, and a value for a range is a mean over photon energy. The dip is the lowest clear local minimum from 390 to 750 nm, and its place is only rough.", "r²SCAN+rVV10 puts the filled d bands of Ag too high, so any transitions from them begin too low, in a true metal by some tenths of an eV.", "The lowest plasmon is taken as the first energy at which ε₁ rises through zero with an ε₂ under 2, or under 5 if that zero is sharp. The strongest peak of energy loss can lie far higher. Over 8 eV ε₁ often grazes zero, so the plasmon can be many eV wide, and another zero could have counted. Its energy hasn't been tested against measurement."], "values": {"unscreened_plasma_energy_of_free_electrons_eV": 3.55, "least_unscreened_plasma_energy_over_polarisations_eV": 2.29, "polarisation_of_plasmon_and_onset": "across c", "lowest_plasmon_eV": 10.87, "interband_onset_eV": null, "reflectance_percent": {"450 nm": 42, "550 nm": 41, "633 nm": 38, "650 nm": 37}, "permittivity_at_633_nm": {"ε1": 5.0, "ε2": 11}, "dip_in_reflectance": {"wavelength_nm": 670, "reflectance_percent": 37}, "interband_ε2": {"0.5 eV": 52, "0.75 eV": 25, "1 eV": 17, "1.25 eV": 12, "1.5 eV": 7.0, "2 eV": 11, "3 eV": 14, "5 eV": 6.6}, "colour_CIELAB": {"L*": 70, "a*": -2, "b*": -3, "C*": 4}, "sunlight_absorbed_by_an_opaque_piece_percent": 48, "daylight_through_a_10_nm_film_percent": 34, "width_of_hyperbolic_range_eV": 0.01, "absorption_of_a_small_sphere_in_water_um2_per_um3": {"400 to 700 nm": 16, "700 to 1350 nm": 11}, "mean_interband_ε2_from_800_to_2500_nm": 19}, "structure": {"cell": {"a": 4.832, "c": 11.707}, "sites": [["Ba", "2g", 0, 0.5, 0.2499], ["Ag", "1a", 0, 0, 0], ["Ag", "1b", 0.5, 0.5, 0], ["Ag", "2g", 0, 0.5, 0.6231], ["Ge", "1c", 0.5, 0.5, 0.5], ["Bi", "1d", 0, 0, 0.5], ["Bi", "2g", 0, 0.5, 0.8637]], "relaxed_in": "r²SCAN+rVV10", "starting_structure": "a calculated one from the Alexandria database"}, "ground_state": {"method": "r²SCAN+rVV10", "program": "dft", "energy_above_hull_meV_per_atom": 72, "magnetic_order": "none"}, "notes_on_the_results": {"notes": ["The free electrons' plasma energy is 3.55 eV (4.0 across c and 2.3 along c). The plasmon is given for light polarised across c, where the crystal conducts best. That polarisation's ε₁ first rises through zero at 1.76 eV, but with an ε₂ of 6.7 that is too damped to count as a plasmon. The lowest zero that is sharp, or has little loss, is the plasmon at 10.87 eV.", "Up to 8 eV, the mean ε₂ of the transitions between bands has a local peak of 14 at 3.0 eV. For light polarised across c, the ε₂ of the transitions between bands is already over 1 at 0.3 eV, the lowest energy that is looked at, so no onset is given. A clear window, in which it stays under 1 just above the plasmon, is looked for only where the plasmon lies under 5 eV.", "At 633 nm, by axis, ε is 3.0 + 8.1i across c and 9.0 + 18i along c. Depending on the polarisation, it reflects 33% across c and 47% along c, a contrast of 14 points.", "Between 0.5 and 5 eV, a small sphere of it in water absorbs with its most prominent peak at 1.65 eV, where its cross-section for each volume is 19 μm² per μm³ and ε is −2.7 + 6.7i for the polarisation that absorbs most. By 5 eV that cross-section has risen further, to 77. The sphere's plasmon needs ε₁ near −3.5 and a small ε₂.", "From 1.06 eV to 1.76 eV, ε₁ is negative for one polarisation and positive for another, and that is the widest of several such stretches. But to count as hyperbolic it has to be larger in size than ε₂ in both, and no such range is 0.05 eV wide. Within that stretch it comes nearest at 1.45 eV, where ε is −8.6 + 8.4i across c and 7.1 + 6.8i along c."]}, "run_times": {"this_property": ["r²SCAN+rVV10 single point with independent-particle optics (10 atoms, 256 k-points, 128-point k-mesh for the optics, 164 bands, k·p interpolation between the k-points): 1.8 min on 4 vCPUs (AMD EPYC)."]}}